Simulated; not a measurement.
{"formula": "Sc4MgAu5", "space_group": "P4/mmm", "property": "optical response and colour of a metal", "method": {"name": "r²SCAN", "program": "dft", "known_error": "In our tests on 21 metals, its reflectance near 633 nm missed the measured one by 4 percentage points in the median, but by 19 to 28 in copper, TiN and AuAl₂, and in an earlier test by 38 in VN."}, "notes": ["The spectrum is that of independent particles, without local fields or spin–orbit coupling. The free electrons' damping isn't calculated, but taken as 0.1 eV. The transitions between bands are smeared by 0.1 eV, and their lifetimes, which would smooth peaks and dips, are left out.", "A reflectance is a flat surface's at normal incidence, and the colour is that of its mirror reflection in daylight. They and ε are means over polarisations. The film is free-standing and has that mean ε, and the sunlight is AM1.5G. The sphere is far smaller than the wavelength, and a value for a range is a mean over photon energy.", "r²SCAN puts the filled d bands of Au too high, so any transitions from them begin too low, in a true metal by some tenths of an eV.", "The lowest plasmon is taken as the first energy at which ε₁ rises through zero with an ε₂ under 2, or under 5 if that zero is sharp. The strongest peak of energy loss can lie far higher. Over 8 eV ε₁ often grazes zero, so the plasmon can be many eV wide, and another zero could have counted. Its energy hasn't been tested against measurement."], "values": {"unscreened_plasma_energy_of_free_electrons_eV": 5.22, "least_unscreened_plasma_energy_over_polarisations_eV": 4.81, "polarisation_of_plasmon_and_onset": "across c", "lowest_plasmon_eV": 11.83, "interband_onset_eV": null, "reflectance_percent": {"450 nm": 33, "550 nm": 45, "633 nm": 58, "650 nm": 60}, "permittivity_at_633_nm": {"ε1": -5.8, "ε2": 9.1}, "interband_ε2": {"0.5 eV": 73, "0.75 eV": 33, "1 eV": 16, "1.25 eV": 11, "1.5 eV": 10, "2 eV": 8.3, "3 eV": 7.5, "5 eV": 7.7}, "plasmonic_quality_−ε1/ε2_at_633_nm": 0.64, "colour_CIELAB": {"L*": 74, "a*": 8, "b*": 15, "C*": 17}, "sunlight_absorbed_by_an_opaque_piece_percent": 37, "daylight_through_a_10_nm_film_percent": 49, "width_of_hyperbolic_range_eV": 0.0, "absorption_of_a_small_sphere_in_water_um2_per_um3": {"400 to 700 nm": 28, "700 to 1350 nm": 6.6}, "mean_interband_ε2_from_800_to_2500_nm": 24}, "structure": {"cell": {"a": 3.363, "c": 16.853}, "sites": [["Sc", "2g", 0, 0, 0.1952], ["Sc", "2g", 0, 0, 0.3989], ["Mg", "1a", 0, 0, 0], ["Au", "1d", 0.5, 0.5, 0.5], ["Au", "2h", 0.5, 0.5, 0.0993], ["Au", "2h", 0.5, 0.5, 0.2985]], "relaxed_in": "r²SCAN", "starting_structure": "a calculated one from the Alexandria database"}, "ground_state": {"method": "r²SCAN", "program": "dft", "energy_above_hull_meV_per_atom": 17, "magnetic_order": "none"}, "notes_on_the_results": {"notes": ["The free electrons' plasma energy is 5.22 eV (5.4 across c and 4.8 along c). The plasmon is given for light polarised across c, where the crystal conducts best. That polarisation's ε₁ first rises through zero at 2.58 eV, but with an ε₂ of 7.8 that is too damped to count as a plasmon. The lowest zero that is sharp, or has little loss, is the plasmon at 11.83 eV.", "Up to 8 eV, the mean ε₂ of the transitions between bands has local peaks of 9.1 at 3.9 eV and 9.5 at 5.7 eV. For light polarised across c, the ε₂ of the transitions between bands is already over 1 at 0.3 eV, the lowest energy that is looked at, so no onset is given. A clear window, in which it stays under 1 just above the plasmon, is looked for only where the plasmon lies under 5 eV.", "Between 0.5 and 5 eV, a small sphere of it in water absorbs with its most prominent peak at 2.25 eV, where its cross-section for each volume is 35 μm² per μm³ and ε is −1.8 + 5.3i for the polarisation that absorbs most. By 5 eV that cross-section has risen further, to 48. The sphere's plasmon needs ε₁ near −3.5 and a small ε₂.", "From 5.73 eV to 6.09 eV, ε₁ is negative for one polarisation and positive for another, and that is the widest of several such stretches. But to count as hyperbolic it has to be larger in size than ε₂ in both, and no such range is 0.05 eV wide. Within that stretch it comes nearest at 5.96 eV, where ε is −1.0 + 8.6i across c and 0.95 + 8.2i along c."]}, "run_times": {"this_property": ["r²SCAN single point with independent-particle optics (10 atoms, 324 k-points, 162-point k-mesh for the optics, 154 bands, k·p interpolation between the k-points): 89 s on 4 vCPUs (AMD EPYC)."]}}